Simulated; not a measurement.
{"formula": "KTlS3", "space_group": "Cmc2_1", "property": "refractive index and optical absorption", "method": {"name": "r²SCAN+rVV10 by independent particles, moved to HSE06's gap, without excitons, local fields, phonons or spin–orbit coupling", "program": "dft", "known_error": "In our tests on 54 crystals with direct gaps over 1.2 eV, it missed the refractive index measured below the gap by 3% on average, while Abbe numbers were about a quarter too high, and absorption near the edge was often only half the measured."}, "notes": ["Local fields, which are strong in a molecule or a molecular ion, would lower the index most along its bonds, and can halve the birefringence. If p, d or f levels of Tl form a band edge, spin–orbit coupling mixes them, which can brighten a weak or forbidden transition, though not one that parity forbids, and can shrink the spread between polarisations.", "The onsets share the error of HSE06's gap. In our tests on 56 compounds of Tl, Pb or Bi, HSE06 without spin–orbit coupling missed the measured gap by 0.5 eV on average, and was usually too wide.", "Coordinates of k are in the reciprocal axes of the conventional cell.", "The remaining notes are on the crystal's structure and ground state.", "Without spin–orbit coupling, a narrow gap in r²SCAN+rVV10 of a compound of Sb, Te, Hg or Tl can be too wide as well as too narrow.", "With spin–orbit coupling a gap in r²SCAN+rVV10 is usually too narrow, so it needn't be nearer the real one than the gap without."], "caution": "Some of these results are doubtful; see the notes after them.", "values": {"refractive_index_at_long_wavelengths": 2.49, "electronic_permittivity": 6.18, "refractive_index_at_589_nm": 2.75, "refractive_index_at_589_nm_by_polarisation": {"along a": 3.05, "along b": 2.52, "along c": 2.68}, "birefringence_at_long_wavelengths": 0.349, "birefringence_at_589_nm": 0.53, "abbe_number": null, "onset_of_direct_absorption_at_1_per_μm_eV": 1.71, "onset_above_band_gap_eV": 0.08, "onset_of_direct_absorption_at_10_per_μm_eV": 2.82, "direct_absorption_at_589_nm_per_μm": 3.4, "efficiency_of_an_ideal_solar_cell_0.5_μm_thick_by_direct_absorption_percent": 26.4}, "structure": {"cell": {"a": 7.192, "b": 10.03, "c": 7.211}, "sites": [["K", "4a", 0, 0.0971, 0], ["Tl", "4a", 0, 0.4261, 0.2006], ["S", "4a", 0, 0.2104, 0.5558], ["S", "8b", 0.2284, 0.167, 0.3864]], "relaxed_in": "r²SCAN+rVV10", "starting_structure": "a calculated one, made by putting other elements into a structure from the Materials Project or the Crystallography Open Database and relaxing it with the learned potential PET-OMat"}, "ground_state": {"method": "r²SCAN+rVV10", "program": "dft", "energy_above_hull_meV_per_atom": 17, "magnetic_order": "none"}, "notes_on_the_results": {"notes": ["Every transition is moved up by 0.57 eV, which makes the least direct gap 1.68 eV, as in HSE06. The band gap in HSE06 is 1.63 eV, and without phonons nothing is absorbed between the two.", "The transition across r²SCAN+rVV10's least direct gap, at a point near k = (0, 0.5, 0), is weak: its Kane energy 2|p|²/m is 0.64 eV, as a mean over polarisations (0.00 along a, 1.6 along b and 0.30 along c). The first transition at that point whose mean Kane energy is 1 eV or more lies 1.54 eV higher.", "Some polarisation reaches 1 per μm at 1.68 eV, and at 2.06 eV all of them do, a spread of 0.38 eV. By axis, it is first reached at 2.06 eV along a, 1.68 eV along b and 1.77 eV along c.", "Up to 9 eV, the mean ε₂, smoothed by 0.1 eV, has peaks of 6.8 at 4.0 eV, 7.5 at 4.8 eV and 6.6 at 7.0 eV.", "Light of 589 nm lies above the direct gap, so the index there is the real part of a complex one, which we haven't tested and which can change fast with the wavelength. The mean index rises by 0.1451 from 656 to 486 nm, for an Abbe number of 12.1, which doesn't count, since the crystal absorbs at or near those wavelengths.", "Sunlight (AM1.5G) offers 24.6 mA/cm² above the band gap of 1.63 eV, of which a film 500 nm thick on a mirror, with no reflection at its front, absorbs 21.5. With only the radiative loss of a perfect absorber with that gap, a film's efficiency would be 26.4%.", "Spin–orbit coupling, which is left out, narrows the least direct gap by 0.24 eV, and may move the onsets by as much. The absorption at 589 nm could then be much stronger."]}, "run_times": {"this_property": ["HSE06 single point with band energies (10 atoms, 64 k-points, bands at 2 k-points): 11 s on 16 vCPUs (AMD EPYC).", "r²SCAN+rVV10 single point with independent-particle optics (10 atoms, 60 k-points, 30-point k-mesh for the optics, 88 bands, k·p interpolation between the k-points): 31 s on 4 vCPUs (AMD EPYC).", "r²SCAN+rVV10 single point with independent-particle optics (10 atoms, 60 k-points, 1 k-point for the optics, 16 empty bands): 18 s on 4 vCPUs (AMD EPYC).", "Together these used 6.2 vCPU-minutes."]}}